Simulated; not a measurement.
{"formula": "Ba3Mg7Ge4", "space_group": "C2/m", "property": "orbital make-up of the electronic states", "method": {"name": "r²SCAN, with Löwdin's projections of the states", "program": "our DFT code", "known_error": "In our tests on 61 crystals, our DFT code and VASP agreed within 0.05 eV on a centre and 1 point on a share nine times in ten, but another choice of orbitals often changes a share by 10 to 60% of itself, and typically moves a centre by 0.1 eV, or by 0.3 for an early metal's d and 0.7 for a metal's p."}, "notes": ["Our DFT code projects the states on free atoms' orbitals, made orthogonal by Löwdin's method, and our own script averages over energy, so counts and shares are approximate.", "A shell's centre is the mean energy of the middle 80% of its filled states, over all its element's atoms, and its marks are the means around their 10% and 90% points. Its count includes its share of the bonds, so a formally empty shell has one too.", "Energies are from the Fermi level, and states are counted down to −17 eV. A shell may have gaps between its marks, so its centre is a mean and needn't be a level. Weight in a distant band can pull a mark far out, and the centre too.", "Densities of states are of both spins, and are converged to about 5%, except beside narrow peaks and in dips. Those at the Fermi level are averaged over about 0.1 eV, so beside a steep edge they take in its tail.", "The rest of the states lies in shells that aren't named, such as most elements' outer s, or in no orbital, as between the atoms. Most metals' empty p shells aren't projected on, so their neighbours' counts and shares take in part of that weight.", "The empty d shell of Ba is projected on for the shares, and not for the counts.", "The d shell of Ba is wide enough to take in part of the neighbours' states, so its weight at the Fermi level can be too high.", "These states are calculated without spin–orbit coupling, which would split Ba 5p."], "structure": {"cell": {"a": 17.831, "b": 4.634, "c": 10.808, "beta": 125.04}, "sites": [["Ba", "2a", 0, 0, 0], ["Ba", "4i", 0.3036, 0, 0.2987], ["Mg", "2c", 0, 0, 0.5], ["Mg", "4i", 0.1652, 0, 0.4268], ["Mg", "4i", 0.3187, 0, 0.9809], ["Mg", "4i", 0.4934, 0, 0.7045], ["Ge", "4i", 0.1247, 0, 0.8431], ["Ge", "4i", 0.3443, 0, 0.7223]], "relaxed_in": "r²SCAN", "starting_structure": "a calculated one from the Alexandria database"}, "values": {"filled_shells": {"Ba 5p": {"electrons_per_atom": 6.0, "centre_eV": -13.61, "lower_mark_eV": -13.7, "upper_mark_eV": -13.2}, "Ge 4s": {"electrons_per_atom": 1.8, "centre_eV": -8.07, "lower_mark_eV": -8.6, "upper_mark_eV": -5.2}, "Ge 4p": {"electrons_per_atom": 4.3, "centre_eV": -1.85, "lower_mark_eV": -3.7, "upper_mark_eV": -0.6}}, "states_at_the_fermi_level_per_eV_per_atom": 0.32, "mean_states_per_eV_per_atom_in_ranges_from_the_fermi_level": {"−1.5 to 0 eV": 0.55, "−0.3 to 0 eV": 0.44, "0 to 0.3 eV": 0.23, "0 to 1.5 eV": 0.29}, "shares_at_the_fermi_level_percent": {"Ge 4p": 34, "Ba 5d": 30, "Ge 4s": 2, "the rest": 35}, "states_at_the_fermi_level_per_eV_per_atom_of_its_element": {"Ba 5d": 0.45, "Ge 4s": 0.02, "Ge 4p": 0.38}}, "ground_state": {"method": "r²SCAN", "program": "our DFT code", "energy_above_hull_meV_per_atom": 74, "magnetic_order": "none"}, "notes_on_the_results": {"notes": ["Within 1.5 eV of the Fermi level the density of states, per eV and atom and averaged over about 0.1 eV, is highest (0.84) at −1.15 eV. It stays above half of that from −2.03 to −0.63 eV, which reaches beyond those 1.5 eV. Within 1.5 eV of the Fermi level it is lowest (0.18) at +0.35 eV."]}, "run_times": {"this_property": ["Our DFT code, r²SCAN single point with density of states, 2 runs (14 atoms, 8×8×8 k-mesh, 16×16×16 k-mesh for the density of states): 5.0 to 5.6 min each on 16 vCPUs (Intel Xeon).", "Of these, the runs added for the analysis of the shells (methods run: r²SCAN) used 79 vCPU-minutes.", "Of these, the runs added for the analysis of the Fermi level (methods run: r²SCAN) used 89 vCPU-minutes.", "A calculation may also rest on runs that weren't added for it."]}}